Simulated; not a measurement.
{"formula": "Fr2PCl5", "space_group": "I4mm", "property": "refractive index and optical absorption", "method": {"name": "r²SCAN+rVV10 by independent particles, moved to HSE06's gap, without excitons, local fields, phonons or spin–orbit coupling", "program": "dft", "known_error": "In our tests on 54 crystals with direct gaps over 1.2 eV, it missed the refractive index measured below the gap by 3% on average, while Abbe numbers were about a quarter too high, and absorption near the edge was often only half the measured."}, "notes": ["Local fields, which are strong in a molecule or a molecular ion, would lower the index most along its bonds, and can halve the birefringence.", "The onsets share the error of HSE06's gap. In our tests on 150 semiconductors to which it gave 1 to 4 eV, HSE06 missed the measured gap by 0.3 eV on average, and was up to about 1 eV too narrow in ionic ones.", "Coordinates of k are in the reciprocal axes of the conventional cell.", "The remaining notes are on the crystal's structure and ground state.", "Nearly all the compounds of Fr from which the hull is built are copies of like elements' compounds, so a missing competing phase is likelier than usual.", "The gap of a halide in r²SCAN+rVV10 is typically 25 to 35% too narrow, by our tests."], "values": {"refractive_index_at_long_wavelengths": 1.83, "electronic_permittivity": 3.33, "refractive_index_at_589_nm": 1.88, "refractive_index_at_589_nm_by_polarisation": {"across c": 1.95, "along c": 1.74}, "birefringence_at_long_wavelengths": 0.169, "birefringence_at_589_nm": 0.209, "abbe_number": 20, "onset_of_direct_absorption_at_1_per_μm_eV": 4.11, "onset_above_band_gap_eV": 0.17, "onset_of_direct_absorption_at_10_per_μm_eV": 4.17, "direct_absorption_at_589_nm_per_μm": 0, "efficiency_of_an_ideal_solar_cell_0.5_μm_thick_by_direct_absorption_percent": 0.0}, "structure": {"cell": {"a": 7.63, "c": 9.434}, "sites": [["Fr", "4b", 0, 0.5, 0], ["P", "2a", 0, 0, 0.2426], ["Cl", "2a", 0, 0, 0.0208], ["Cl", "8c", 0.225, 0.225, 0.2497]], "relaxed_in": "r²SCAN+rVV10", "starting_structure": "a guess, made by putting other elements into another crystal's structure, with its cell estimated from like compounds, by learned potentials and a fit to DFT's volumes"}, "ground_state": {"method": "r²SCAN+rVV10", "program": "dft", "energy_above_hull_meV_per_atom": 34, "magnetic_order": "none"}, "notes_on_the_results": {"notes": ["Every transition is moved up by 0.74 eV, which makes the least direct gap 4.11 eV, as in HSE06. The band gap in HSE06 is 3.94 eV, and without phonons nothing is absorbed between the two.", "The transition across r²SCAN+rVV10's least direct gap, at the zone-boundary point k = (0.5, 0, 0.5), is allowed: its Kane energy 2|p|²/m is 1.20 eV, as a mean over polarisations (1.7 across c and 0.20 along c).", "The polarisations' onsets lie close together: their spread, from where one reaches 1 per μm to where all do, is 0.01 eV.", "Up to 11 eV, the mean ε₂, smoothed by 0.1 eV, has 5 peaks, of which the lowest in energy and the most prominent are 2.1 at 4.3 eV, 5.6 at 4.9 eV, 4.1 at 6.8 eV and 3.8 at 9.1 eV."]}, "run_times": {"this_property": ["HSE06 single point with band energies (8 atoms, 3×3×3 k-mesh, bands at 4 k-points): 14 s on 16 vCPUs (Intel Xeon).", "r²SCAN+rVV10 single point with independent-particle optics, 2 runs (8 atoms, 75 k-points): 60 s (1 k-point for the optics, 20 empty bands) and 95 s (48 empty bands, k·p interpolation between the k-points) on 4 vCPUs (Intel Xeon).", "Together these used 14 vCPU-minutes."]}}